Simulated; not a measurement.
{"material": "amorphous SiO₂/largely crystalline HfO₂ with an oxide layer of Hg, at 10.9×10¹⁴ cations/cm²", "family": "thinner and thicker dipole layers between amorphous silica and largely crystalline hafnia", "design": {"dopant": "Hg", "codopant": null, "share": 50, "cations": 12}, "added_cations_1e14_per_cm2": {"Hg": 10.88}, "method": "Learned potentials made this structure. NEP89 quenched the two films, and PET-MAD relaxed them, and then, with every mass set to 25 u, melted the middle of the stack at 5000 K, held it at 3200 K for 4.5 ps, cooled it to 1400 K in 9 ps and then to 100 K, and relaxed it. r²SCAN at 500 eV (PAW, Γ point, dipole correction) then relaxed it for up to 12 steps, towards 0.12 eV/Å. Atoms tagged 0 stayed where the potentials put them, and those tagged 2 moved as one body. The undoped stacks' and crystalline oxides' values were calculated beforehand in the DFT code, with the same PAW files. A threshold shift is the vacuum step of a blank, which is the same stack with a layer of HfO₂, less this stack's. The blank's layer has as many cations as this one. What HSE06 adds to the blank is taken from a blank with eight. No cell was tested for whether bonds still join the silica to the hafnia.", "check_against_measurements": "At this dose the method failed its check. With La, Al and Y, mean shifts from the blank were 0.37 V off, where predicting no shift gives 0.29, though the three came out in the measured order. From the stack with no layer, which wasn't the check's zero, they were 0.20 V off. The measured values were interpolated or scaled from other doses, and the other elements and quantities are unchecked at this one. No measured shift was compared for Hg.", "limits": "There is no silicon channel, gate metal or fixed charge, and the layer was put at the interface by hand. The potentials have no explicit long-range electrostatics. PET-MAD's energies favour large dipoles more than r²SCAN's do, so it probably exaggerates differences between layers. The slab's free faces can set its gap. The melt's height is fixed by an assumed volume for each oxide, which the added thickness mostly repeats.", "note": "This is one small glass. Its step scatters from glass to glass by 0.6 to 1.2 V, depending on the layer, so only the mean of many is a prediction. A state's shares are as the DFT code divides it among the atoms, and another division would give other shares.", "zero_of_the_shifts": "The blank only adds HfO₂ to HfO₂, which should shift nothing, yet its vacuum step lies 0.41 ± 0.05 V from that of the stack with no layer, for an unknown cause. So the zero of these shifts is unsure by about that much, and those from the blank were mostly more negative than the measured ones.", "r2SCAN": {"vacuum_step_hafnia_less_silica_eV": 0.229, "slab_gap_eV": 1.871, "highest_filled_state_shares": {"Si": 0.0, "O": 0.95, "Hf": 0.05, "Hg": 0.0}, "lowest_empty_state_shares": {"Si": 0.03, "O": 0.52, "Hf": 0.02, "Hg": 0.42}, "threshold_shift_V": -1.834, "largest_force_left_eV_per_angstrom": 0.09, "dopants": {"Hg": {"effective_coordination_number": 2.56, "oxygen_bond_angstrom": 2.075, "share_of_its_oxygens_on_Si": 0.36, "share_of_its_oxygens_on_Hf": 0.64}}, "Si_O_Si_bridges": 42, "oxygens_on_one_Si": 11, "O_O_bonds": 0}, "structure_from_the_learned_potentials": {"cell_angstrom": [10.5, 10.5, 30.0], "elements": "Si Si Si O Si O Si O O O O Si Si Si Si O O Si O Si Si O O Si O Si O O Si O O Si O Si O Si Si O Si Si Si O O O O O O O O Si O O O O Si O O O O O O O O O O O O O O O O O O Hf Hf O O O O O O O O O Hf O O O O O O O O Hf O O O Hf O Hf O O Hf O Hf Hf Hf O O O Hf O O Hf Hf O O Hf O O Hf Hf O O O Hf Hf O O Hf Hf O Hf O O O O Hf Hf O O Hf O O O Hg O O Hg Hg Hg Hg O Hg Hg O O Hg Hg Hg O O O Hg O O Hg O", "tags": "101111000111011101011101101001101000010001110000010101001001000001010111211112112111222122212111221211221122222222112222112121111211212112121221111111111111111111111111", "positions_angstrom": [[3.184, 8.803, 12.455], [4.583, 10.281, 6.083], [5.505, 7.118, 11.146], [8.411, 1.158, 16.117], [0.19, 8.936, 11.61], [8.292, 3.869, 10.065], [7.96, 3.932, 8.469], [3.571, 0.845, 5.325], [2.392, 4.998, 7.587], [1.944, 1.546, 16.541], [5.907, 7.015, 9.592], [7.86, 8.162, 13.112], [2.43, 1.911, 5.842], [1.322, 3.035, 16.523], [3.194, 5.542, 11.056], [2.862, 0.81, 9.846], [4.439, 0.126, 7.686], [1.284, 3.412, 10.967], [9.932, 1.533, 7.341], [9.067, 4.873, 11.107], [9.884, 1.369, 10.853], [4.311, 8.22, 11.444], [4.771, 2.489, 8.864], [2.208, 0.828, 11.313], [4.792, 5.65, 11.463], [3.667, 1.329, 8.488], [3.019, 6.526, 9.765], [2.744, 3.464, 5.414], [8.448, 7.494, 6.64], [9.345, 8.724, 12.465], [5.866, 1.968, 12.675], [3.612, 7.319, 6.37], [3.556, 8.45, 13.969], [7.721, 10.218, 5.902], [0.664, 5.128, 5.721], [2.115, 6.365, 8.419], [6.062, 6.389, 8.109], [0.582, 0.12, 11.315], [2.249, 4.91, 5.962], [8.604, 1.15, 8.195], [9.87, 1.815, 5.738], [2.635, 4.112, 10.436], [10.459, 8.476, 10.107], [8.983, 6.326, 10.338], [9.361, 3.34, 5.4], [0.924, 1.578, 5.273], [7.606, 2.42, 8.01], [9.434, 7.773, 7.918], [8.337, 8.736, 5.599], [9.927, 7.174, 9.318], [4.711, 6.505, 7.248], [1.932, 2.272, 12.004], [7.852, 10.403, 7.514], [0.419, 2.354, 10.05], [9.651, 4.77, 6.144], [9.295, 4.494, 7.716], [0.63, 6.191, 8.974], [6.132, 10.405, 5.556], [3.072, 6.178, 5.314], [8.38, 4.816, 12.555], [4.128, 8.732, 5.784], [7.008, 7.414, 7.334], [8.808, 6.131, 5.81], [6.715, 4.896, 8.098], [2.352, 7.602, 7.38], [1.594, 8.406, 12.189], [8.712, 0.802, 5.158], [3.113, 10.434, 12.273], [2.51, 1.845, 7.469], [8.911, 0.748, 9.739], [8.251, 7.066, 14.232], [9.262, 1.861, 12.209], [8.656, 1.74, 24.768], [1.892, 8.03, 17.711], [5.13, 0.084, 20.225], [0.322, 8.442, 16.29], [9.084, 3.803, 19.285], [8.626, 3.49, 22.814], [8.667, 5.009, 16.421], [1.819, 7.953, 20.734], [0.971, 8.726, 24.842], [5.01, 8.627, 21.094], [0.521, 6.795, 18.629], [8.384, 7.304, 19.885], [4.78, 5.228, 23.298], [8.66, 8.732, 24.778], [8.623, 10.479, 22.822], [5.616, 0.971, 15.559], [5.9, 3.481, 23.002], [3.41, 1.732, 24.78], [8.629, 6.99, 22.813], [9.944, 1.906, 21.124], [0.656, 6.984, 23.013], [0.567, 3.344, 20.051], [4.61, 5.473, 21.134], [2.265, 4.243, 20.318], [3.412, 8.723, 24.768], [7.37, 6.981, 24.395], [4.652, 1.239, 18.478], [10.036, 5.236, 23.3], [10.428, 3.051, 15.597], [3.196, 9.469, 17.147], [7.364, 3.486, 24.394], [3.377, 6.962, 22.82], [3.654, 7.205, 20.653], [1.343, 10.119, 20.619], [10.036, 8.731, 23.311], [3.37, 10.485, 22.824], [3.371, 3.472, 22.815], [3.41, 5.219, 24.774], [10.037, 1.734, 23.307], [0.969, 1.734, 24.837], [0.967, 5.234, 24.832], [7.368, 10.483, 24.402], [6.44, 1.301, 17.33], [0.544, 3.235, 17.96], [0.648, 3.484, 23.016], [2.121, 10.479, 24.412], [6.221, 8.729, 24.826], [0.649, 10.481, 23.028], [3.901, 5.325, 17.12], [2.718, 0.612, 18.126], [6.215, 5.232, 24.824], [2.544, 6.744, 16.264], [8.657, 5.24, 24.765], [8.859, 3.171, 17.324], [4.153, 3.643, 20.396], [6.83, 7.476, 12.004], [4.233, 3.996, 18.473], [2.12, 6.975, 24.405], [10.421, 6.994, 20.446], [3.232, 9.953, 19.898], [4.779, 1.733, 23.304], [5.702, 6.332, 17.116], [6.217, 1.738, 24.827], [10.142, 8.968, 21.153], [3.437, 6.869, 18.674], [4.788, 8.727, 23.302], [8.032, 2.431, 20.465], [5.895, 10.482, 23.018], [1.705, 1.523, 19.834], [2.12, 3.48, 24.403], [5.902, 6.978, 23.004], [10.304, 5.158, 21.158], [2.317, 5.761, 12.37], [7.93, 9.319, 20.608], [7.013, 0.727, 20.788], [6.886, 3.148, 16.917], [7.829, 0.898, 13.599], [6.716, 5.913, 15.048], [5.398, 2.354, 10.768], [9.652, 10.103, 16.318], [4.85, 4.872, 15.223], [7.3, 5.594, 20.143], [2.443, 6.2, 14.326], [0.144, 4.472, 11.377], [7.107, 9.417, 13.766], [5.236, 3.289, 14.057], [5.985, 8.127, 17.809], [4.573, 9.926, 14.918], [2.414, 4.138, 16.196], [8.104, 1.622, 18.611], [4.592, 1.778, 21.153], [9.747, 6.682, 16.407], [6.392, 9.905, 18.561], [6.47, 3.735, 20.308], [9.501, 3.998, 14.04], [1.01, 9.762, 18.674]]}, "structure_after_r2SCAN": {"cell_angstrom": [10.5, 10.5, 30.0], "elements": "Si Si Si O Si O Si O O O O Si Si Si Si O O Si O Si Si O O Si O Si O O Si O O Si O Si O Si Si O Si Si Si O O O O O O O O Si O O O O Si O O O O O O O O O O O O O O O O O O Hf Hf O O O O O O O O O Hf O O O O O O O O Hf O O O Hf O Hf O O Hf O Hf Hf Hf O O O Hf O O Hf Hf O O Hf O O Hf Hf O O O Hf Hf O O Hf Hf O Hf O O O O Hf Hf O O Hf O O O Hg O O Hg Hg Hg Hg O Hg Hg O O Hg Hg Hg O O O Hg O O Hg O", "tags": "101111000111011101011101101001101000010001110000010101001001000001010111211112112111222122212111221211221122222222112222112121111211212112121221111111111111111111111111", "positions_angstrom": [[3.289, 8.971, 12.426], [4.583, 10.281, 6.083], [5.511, 7.216, 11.128], [8.72, 1.461, 16.003], [0.306, 9.027, 11.513], [8.28, 3.926, 10.061], [7.96, 3.932, 8.469], [3.571, 0.845, 5.325], [2.392, 4.998, 7.587], [2.217, 1.923, 16.318], [5.888, 7.012, 9.576], [7.906, 8.419, 12.912], [2.43, 1.911, 5.842], [1.566, 3.396, 16.327], [3.158, 5.644, 11.083], [2.86, 0.847, 9.832], [4.439, 0.126, 7.686], [1.262, 3.495, 10.946], [9.932, 1.533, 7.341], [9.044, 4.958, 11.081], [9.896, 1.432, 10.842], [4.354, 8.369, 11.354], [4.771, 2.489, 8.864], [2.231, 0.933, 11.305], [4.748, 5.787, 11.508], [3.667, 1.329, 8.488], [2.993, 6.596, 9.762], [2.744, 3.464, 5.414], [8.448, 7.494, 6.64], [9.403, 8.879, 12.247], [5.918, 2.196, 12.671], [3.612, 7.319, 6.37], [3.742, 8.614, 13.908], [7.721, 10.218, 5.902], [0.664, 5.128, 5.721], [2.115, 6.365, 8.419], [6.062, 6.389, 8.109], [0.64, 0.206, 11.246], [2.249, 4.91, 5.962], [8.604, 1.15, 8.195], [9.87, 1.815, 5.738], [2.621, 4.211, 10.448], [10.667, 8.471, 10.026], [8.993, 6.408, 10.312], [9.361, 3.34, 5.4], [0.924, 1.578, 5.273], [7.606, 2.42, 8.01], [9.434, 7.773, 7.918], [8.337, 8.736, 5.599], [9.981, 7.202, 9.304], [4.711, 6.505, 7.248], [1.917, 2.369, 11.981], [7.852, 10.403, 7.514], [0.404, 2.442, 10.019], [9.651, 4.77, 6.144], [9.295, 4.494, 7.716], [0.619, 6.154, 8.928], [6.132, 10.405, 5.556], [3.072, 6.178, 5.314], [8.345, 4.938, 12.521], [4.128, 8.732, 5.784], [7.008, 7.414, 7.334], [8.808, 6.131, 5.81], [6.715, 4.896, 8.098], [2.352, 7.602, 7.38], [1.698, 8.557, 12.17], [8.712, 0.802, 5.158], [3.188, 10.598, 12.263], [2.51, 1.845, 7.469], [8.941, 0.765, 9.728], [8.392, 7.448, 14.106], [9.282, 1.909, 12.191], [8.92, 2.158, 24.534], [2.17, 8.414, 17.664], [5.395, 0.484, 20.05], [0.65, 8.795, 16.124], [9.349, 4.238, 19.094], [8.89, 3.908, 22.579], [8.93, 5.41, 16.233], [2.073, 8.361, 20.356], [1.236, 9.144, 24.607], [5.266, 9.018, 20.868], [0.711, 7.154, 18.413], [8.635, 7.769, 19.643], [5.045, 5.646, 23.064], [8.924, 9.15, 24.543], [8.888, 10.897, 22.587], [6.02, 1.07, 15.427], [6.165, 3.899, 22.767], [3.675, 2.15, 24.546], [8.893, 7.408, 22.578], [10.204, 2.327, 20.899], [0.92, 7.402, 22.778], [0.838, 3.778, 19.856], [4.886, 5.872, 20.907], [2.53, 4.696, 20.088], [3.676, 9.141, 24.534], [7.634, 7.399, 24.16], [4.926, 1.62, 18.271], [10.3, 5.654, 23.065], [10.648, 3.382, 15.447], [3.465, 9.838, 16.979], [7.629, 3.904, 24.16], [3.641, 7.38, 22.586], [3.919, 7.589, 20.47], [1.608, 10.575, 20.429], [10.3, 9.149, 23.077], [3.635, 10.903, 22.589], [3.636, 3.89, 22.58], [3.674, 5.637, 24.54], [10.301, 2.152, 23.072], [1.234, 2.152, 24.602], [1.231, 5.652, 24.598], [7.632, 10.901, 24.168], [6.708, 1.684, 17.205], [0.814, 3.609, 17.769], [0.913, 3.902, 22.781], [2.385, 10.897, 24.177], [6.485, 9.147, 24.591], [0.914, 10.899, 22.794], [4.121, 5.712, 16.955], [2.98, 1.005, 17.921], [6.479, 5.65, 24.589], [2.703, 7.094, 16.182], [8.921, 5.658, 24.53], [9.124, 3.583, 17.161], [4.408, 4.045, 20.183], [6.871, 7.558, 11.919], [4.464, 4.329, 18.242], [2.384, 7.393, 24.17], [10.635, 7.407, 20.224], [3.49, 10.392, 19.703], [5.044, 2.151, 23.07], [5.911, 6.732, 16.932], [6.482, 2.156, 24.593], [10.419, 9.39, 20.924], [3.737, 7.232, 18.49], [5.052, 9.145, 23.067], [8.275, 2.906, 20.319], [6.16, 10.9, 22.783], [1.984, 1.952, 19.636], [2.384, 3.898, 24.168], [6.166, 7.396, 22.769], [10.571, 5.576, 20.934], [2.256, 5.859, 12.376], [8.253, 9.824, 20.39], [7.257, 1.213, 20.586], [7.178, 3.479, 16.568], [7.867, 1.212, 13.836], [6.927, 6.24, 14.918], [5.406, 2.439, 10.77], [9.981, 10.425, 16.182], [5.041, 5.254, 15.058], [7.539, 6.066, 19.859], [2.437, 6.453, 14.291], [0.119, 4.556, 11.352], [7.107, 9.728, 13.313], [5.373, 3.651, 13.928], [6.243, 8.52, 17.645], [4.855, 10.07, 14.806], [2.635, 4.511, 15.967], [8.34, 2.077, 18.429], [4.845, 2.197, 20.93], [10.046, 7.057, 16.205], [6.683, 10.288, 18.418], [6.726, 4.197, 20.038], [9.58, 4.21, 13.95], [1.268, 10.215, 18.461]]}, "run_times": ["melt and quench of 2 cells with the learned potential PET-MAD, 64 runs (168 atoms): 2,185 to 7,542 s each on 4 vCPUs (AMD EPYC, Intel Xeon).", "r²SCAN relaxation, 117 runs (168 atoms): 182 to 1,627 s each on 16 vCPUs (AMD EPYC, Intel Xeon).", "HSE06 single point, 3 runs (168 atoms): 560 to 1,955 s each on 16 vCPUs (AMD EPYC, Intel Xeon)."]}